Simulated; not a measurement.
{"formula": "Sn6SiO8", "space_group": "P6_3mc", "property": "point defect", "of": {"defect": "O vacancy", "site": ["O", "6c", 0.1933, 0.8067, 0.1744]}, "method": {"name": "r²SCAN supercell at one k-point, searched from several starting structures in PBEsol, corrected for its size, and set against HSE06's band edges", "program": "VASP 6.6.1, with our DFT code for the band edges and the permittivity, and pydefect 0.10.1 for the correction", "known_error": "Seven anion vacancies' levels were 0.6 eV from measured ones on average; formation energies were 0.5 eV off for Schottky and Frenkel pairs, nearly all in halides, and a like calculation of neutral oxygen vacancies was 0.8 eV off."}, "notes": ["The band edges are HSE06's, by our DFT code, 2.5 eV apart. Aligned by the mean electrostatic potential, HSE06's valence-band top lies 0.29 eV below r²SCAN's, and its conduction-band bottom 0.17 eV above r²SCAN's, whose gap is 2.08 eV with the supercell's settings. These values leave out spin–orbit coupling, which narrows the ground state's gap by 0.02 eV. Unless it is said below, a deep level stays put while those edges move, so its depth changes by that edge's shift.", "The remaining notes are on the crystal's structure and ground state.", "The gap in r²SCAN is typically 20 to 30% too narrow, by our tests."], "caution": "Some of these results are doubtful; see the notes after them.", "structure": {"cell": {"a": 7.321, "c": 11.847}, "sites": [["Sn", "6c", 0.1723, 0.8277, 0], ["Sn", "6c", 0.4941, 0.5059, 0.2425], ["Si", "2b", "1/3", "2/3", 0.499], ["O", "2b", "1/3", "2/3", 0.3601], ["O", "2b", "1/3", "2/3", 0.9781], ["O", "6c", 0.1933, 0.8067, 0.1744], ["O", "6c", 0.4559, 0.5441, 0.546]], "relaxed_in": "r²SCAN", "starting_structure": "a measured one from the Crystallography Open Database"}, "values": {"stable_charges": null, "transition_levels": null, "formation_energy_with_fermi_level_at_valence_band_top_eV": null, "formation_energy_with_fermi_level_in_mid_gap_eV": null}, "ground_state": {"method": "r²SCAN", "program": "our DFT code", "energy_above_hull_meV_per_atom": 45, "magnetic_order": "none"}, "notes_on_the_results": {"notes": ["By its imaginary polar vibration the perfect crystal would distort at 0 K, and these numbers are for the undistorted form.", "Charges from +2 to 0 were calculated, in a supercell of 90 atoms whose images lie 11.8 Å apart. There, at one mean-value k-point, away from Γ, VASP relaxed nine defect structures with PBEsol, and then, with r²SCAN, the best at each charge that the defect held. A relaxation stops, often at its first step in the second functional, once it is predicted to gain under 4 meV more in the first or 8 meV in the second, and that gain is counted. One that runs out of steps may have up to 50 meV left. The size correction (after Kumagai and Oba) uses a static permittivity taken as 14.3 to 16.8 by axis. In our DFT code's perturbation theory with r²SCAN a polar vibration is imaginary, at 68i cm⁻¹, so the crystal has no static permittivity of its own, and that vibration is taken as real and very soft. Of three sites it is on the one that is lowest at a charge of +2, by 1.37 and 1.44 eV in PBEsol. Its other charges were started only there, and on another site its levels may differ. Of the four sites that O has, only three were calculated.", "The defect's levels aren't settled, since the perfect crystal itself gains by the distortion that the defect sets off.", "What follows is what came out all the same, and none of it is settled. Started from the distortion around one of the defect's states, the perfect supercell falls by 0.19 eV in PBEsol, and each state's energy may hold a gain of that kind. As the Fermi level rises through the gap, the defect's charge goes from +2 to +1, then 0. (+2/+1) lies 1.06 eV above the valence-band top and 1.48 eV below the conduction-band bottom. (+1/0) lies 1.45 eV above the valence-band top and 1.10 eV below the conduction-band bottom.", "At a charge of +2, its 3 nearest Sn (at first 2.08 Å away) move about 0.5 Å outwards. At a charge of +1, with one unpaired electron and 61% of the atoms' spin on two Sn, its 3 nearest Sn (at first 2.08 Å away) move by up to 0.6 Å outwards and 0.3 Å inwards. At a charge of 0, its 3 nearest Sn (at first 2.08 Å away) move about 0.2 Å inwards.", "Formation energy, not settled: 0.92 eV with the Fermi level in mid-gap (−1.42 eV at the valence-band top and 1.09 eV at the conduction-band bottom), under the conditions of growth that favour the defect most, with a chemical potential, counted from the element at 0 K, of −2.80 eV for O, in equilibrium with elemental Sn and solid SnO₂ from the Materials Project. Where the energy is below zero, the defect would form until it had moved the Fermi level. These energies put the crystal 45 meV per atom above its competing phases of other formulas, so it is taken as level with them, which narrows the chemical potentials' range or fixes them.", "At a charge of 0 the defect can capture a hole from the valence-band top, which frees 1.45 eV. Its luminescence isn't settled, since its levels aren't, so these numbers are only for information. The atoms then move, by 12.9 amu^½ Å in mass-weighted distance, and give 0.90 eV to phonons, so the emission peaks at 0.54 eV. Of that relaxation, 0.22 eV is the correction for the cell's size, mostly for the ions' polarisation beyond it. The motion and its forces are only those within the cell. By the forces that set off that motion, the phonons' mean energy is 21 meV, and so the Huang–Rhys factor is 43. That makes the band 0.32 eV wide at half its height in the cold, and 0.52 eV at 300 K. The two states' parabolas cross 0.08 eV up, which is the classical barrier to capture without light. Any error in HSE06's gap passes into these energies.", "No run was made at a negative charge, since the search stops where PBEsol shows no level of the defect's own for more electrons, so such a state isn't ruled out."]}, "run_times": {"this_property": ["Our DFT code, r²SCAN single point (30 atoms, 32 k-points): 31 s on 4 vCPUs (AMD EPYC).", "Our DFT code, HSE06 single point (30 atoms, 32 k-points): 2.9 min on 16 vCPUs (AMD EPYC).", "Our DFT code, r²SCAN single point with band energies (30 atoms, 48 k-points, bands at 4 k-points): 32 s on 4 vCPUs (AMD EPYC).", "Our DFT code, r²SCAN DFPT Γ-point phonons, permittivity and Born charges with their ground state (30 atoms, 48 k-points, further k-points of its own for the field's response): 3.8 min on 16 vCPUs (AMD EPYC).", "pydefect, finite-size charge corrections, 10 runs: 2 s each on 4 vCPUs (Intel Xeon), summing to 20 s.", "Its runs, timed or not, include those on the perfect crystal, and any on an element, but not those behind its hull of competing phases."]}}